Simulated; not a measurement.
{"what": "Modifying a surface, as before an etch: added N, on bare Rh(111)", "coverage": "6 N atoms in the cell, which is 8.0 per nm², or 1/2 for each (1×1) cell of the unreconstructed face", "series": "The coverage changes, through 1, 3, 4, 6, 9 and 12 in the cell.", "method": "Plane-wave PAW DFT in our DFT code, with a smooth cutoff centred on 570 eV, a shifted 4×4 mesh, a dipole correction, and Gaussian smearing of 0.2 eV, extrapolated to zero. Slabs and gases were relaxed in r²SCAN+rVV10. RPBE and rev-vdW-DF2 are single points on the r²SCAN+rVV10 structures and lattice, and of those only rev-vdW-DF2 has dispersion. The cell keeps the untreated lattice, so a modified layer can be strained. Energies have no zero-point, thermal or spin–orbit terms, and none is a barrier. Each slab's energy had a search for lower electronic states, spin-polarised ones included. Each gas is the lowest of a few shapes, in each functional's own lowest spin, which needn't be the measured ground state.", "starting_surface": "Rh₆₀, over 74.6 Å². The slab was cut from the bulk crystal, with 5 atomic layers. The lowest 2 are held at the bulk's places.", "search": "Basin hopping with short anneals, on the learned potentials PET-MAD-XS and PET-MAD-S (1.6), which have no spin, tried 10,661 structures, with the added atoms on the surface, in its bonds and beneath it. The lowest structures with other added elements were also tried here, first on a learned potential. The surface's own atoms could move, but none was added or lost. A structure didn't count if a molecule had come off, if two like added atoms had bonded, if one lay among the held atoms, or if it stood over 6 Å above the starting top. DFT calculated 14 of them and relaxed 9, with PET-MAD-S choosing the optimiser's steps. 2 others went uncalculated, for want of time. The lowest in this cell needn't be the real surface's form, nor one that it can reach.", "known_errors": "This kind's check against measurements passed for structures, and missed for energies and levels. In r²SCAN+rVV10, 25 bond lengths of adatoms on metals, Si and Ge were off by a mean 1.3% (0.03 Å), and the commonest site was right in all 30 layers, though for I on Ni(100) the lowest structure was a rebuilt one, and not the measured overlayer. It overbound H, O, Cl and I on metals by a mean 12% of the bond to the free atom (0.41 eV in 14 cases, against a mark of 8%), and by 28% in the four with a halogen. On those 14, rev-vdW-DF2 erred by 12% and RPBE by 5%. They take the lowest calculated coverage, which can be below the measured one. In r²SCAN+rVV10, eight changes of a work function, ionisation energy or electron affinity were off by a mean 38% (0.51 eV, against a mark of 25%), and 11 of 12 measured signs were right. The largest error was 87% (2.6 eV), for O on diamond, where the search found a rebuilt layer that the real surface needn't have. Against nine measured enthalpies of reactions among main-group gases, the bare electronic energies were off by a mean 2% (0.16 eV) in r²SCAN+rVV10, 8% in RPBE, 5% in rev-vdW-DF2 and 2% in HSE06. Against four of tungsten's fluorides, which also lack spin–orbit coupling, r²SCAN+rVV10 overbound by a mean 7% (0.9 eV). Removal energies haven't been checked against measurements, and aren't etch rates. They can jump by several eV between coverages, with how well the hole heals. Of about 1,600 whose remaining atoms another calculation also reached, a fifth were over 10% lower with the rest in its lowest known form. RPBE's removal energies can be far below the others'. In one test each on Si, TiN and HfO₂, relaxing the slabs in RPBE at its own volume raised them by 1, 5 and 19% (up to 0.65 eV), which closed under a fifth of that difference. A second search, twice as hard and from another seed, ended over 0.05 eV a cell above or below the first in 3 of 78 plain overlayers, and in 33 of 76 rebuilt layers. Those 33 differed by a median 3% of the mean reaction energy (0.04 eV), and four by over 10%. On the same structures and one k-point, VASP differed from our DFT code by a mean 0.7% in both 173 reaction energies (0.01 eV) and 100 removal energies (0.03 eV).", "doubts": ["Some of these results are doubtful; see the notes after them."], "lowest_structure_in_r²SCAN+rVV10": "The added atoms lie on the surface, and break none of its back bonds.", "reaction_energies_eV (negative is downhill)": [{"reaction": "1/2 N₂(g) → N(surface)", "mean_from_the_starting_surface": {"r²SCAN+rVV10": -0.1, "RPBE": 0.44, "rev-vdW-DF2": 0.0}, "methods_on_its_sign": "they disagree", "mean_from_4_to_6_in_the_cell": {"r²SCAN+rVV10": 0.6, "RPBE": 1.11, "rev-vdW-DF2": 0.7}}, {"reaction": "N(g) → N(surface)", "mean_from_the_starting_surface": {"r²SCAN+rVV10": -4.89, "RPBE": -4.62, "rev-vdW-DF2": -5.16}, "methods_on_its_sign": "they agree"}, {"reaction": "NH₃(g) → N(surface) + 3/2 H₂(g)", "mean_from_the_starting_surface": {"r²SCAN+rVV10": 0.9, "RPBE": 1.24, "rev-vdW-DF2": 0.84}, "methods_on_its_sign": "they agree"}], "taking_off_an_atom": {"about": "The energy to take one atom of the surface into the gas, alone or with ligands from within 5 Å. PET-MAD-S ranked up to 12 unlike atoms that have enough within that reach, mostly with only their own and the nearest others, and DFT relaxed what the easiest of those left behind. That had no further search, so each value is an upper bound on its reaction's energy in this cell. A lone atom was taken from a modified site. Bonds and moves are net changes, since a like atom can drop into the hole. Only these products were tried.", "from_this_surface": [{"leaves_as": "Rh(g)", "its_unpaired_electrons_in_r²SCAN+rVV10": 3, "energy_eV": {"r²SCAN+rVV10": 6.91, "RPBE": 5.89, "rev-vdW-DF2": 7.16}, "methods_on_the_sign": "they agree", "bonds_cut": {"Rh–Rh": 9, "Rh–N": 2}, "net_bonds_gained_by_the_rest": {"Rh–N": 2}, "atoms_tried": 11, "largest_move_of_the_rest_Å": 1.42, "doubts": ["Some of these results are doubtful; see the notes after them."], "notes_on_the_results": {"doubts": ["It's magnetic in r²SCAN+rVV10 (7.1 μB over all atoms) but hardly or not at all in RPBE, so that may be r²SCAN's known excess of magnetism."]}}], "from_the_starting_surface": [{"leaves_as": "Rh(g)", "its_unpaired_electrons_in_r²SCAN+rVV10": 3, "energy_eV": {"r²SCAN+rVV10": 7.18, "RPBE": 6.11, "rev-vdW-DF2": 7.41}, "methods_on_the_sign": "they agree", "bonds_cut": {"Rh–Rh": 9}, "atoms_tried": 1, "largest_move_of_the_rest_Å": 0.04, "doubts": ["Some of these results are doubtful; see the notes after them."], "notes_on_the_results": {"doubts": ["It's magnetic in r²SCAN+rVV10 (10.7 μB over all atoms) but hardly or not at all in RPBE, so that may be r²SCAN's known excess of magnetism.", "In r²SCAN+rVV10 the program warned of: unconfirmed state.", "In RPBE the program warned of: unconfirmed state.", "In rev-vdW-DF2 the program warned of: unconfirmed state."]}}]}, "the_modified_layer": {"about": "All in r²SCAN+rVV10, as means over each group. For the surface's own atoms, two numbers are the values before and after the modification. Bonds are judged by distance. A back bond joins two of the starting surface's atoms, other than H and terminal groups, and counts as broken once it's 25% longer or another atom has gone into it. ICOHP (more negative for a stronger covalent bond, and not a bond energy) and the bond order ICOBI come from our DFT code's own, still provisional projection, and compare only between bonds of the same elements. Bader's charges are left out where their basins are in doubt. Löwdin's depend on the projection, and show only trends.", "added_atoms": [{"atoms": "3 N, bonded to 3 Rh, in an hcp hollow", "height_over_those_Å": 1.04, "Bader_charge_e": -0.65, "Löwdin_charge_e": -0.51, "N–Rh": {"length_Å": 1.89, "range_Å": [1.84, 1.94], "ICOHP_eV": -4.91, "ICOBI": 0.74}}, {"atoms": "3 N, bonded to 3 Rh, in an fcc hollow", "height_over_those_Å": 1.11, "Bader_charge_e": -0.64, "Löwdin_charge_e": -0.51, "N–Rh": {"length_Å": 1.9, "range_Å": [1.85, 1.95], "ICOHP_eV": -4.8, "ICOBI": 0.74}}], "lowest_and_highest_added_atom_over_the_starting_top_Å": [1.17, 1.3], "mean_distance_to_the_nearest_like_added_atom_Å": {"N": 2.82}, "the_surface's_atoms": [{"atoms": "6 Rh, bonded to 1 N of the added atoms", "rise_Å": 0.05, "Bader_charge_e": [-0.05, 0.23], "change_of_Löwdin_charge_e": 0.23, "size_of_the_Hirshfeld_moment_μB": [0.26, 0.02], "back_bonds_an_atom": {"before": 9.0, "kept": 9.0}, "kept_back_bonds": {"to": "Rh", "length_Å": [2.668, 2.68], "ICOHP_eV": [-1.27, -1.1], "ICOBI": [0.255, 0.21]}}, {"atoms": "6 Rh, bonded to 2 N of the added atoms", "rise_Å": 0.21, "Bader_charge_e": [-0.05, 0.42], "change_of_Löwdin_charge_e": 0.39, "size_of_the_Hirshfeld_moment_μB": [0.26, 0.01], "back_bonds_an_atom": {"before": 9.0, "kept": 9.0}, "kept_back_bonds": {"to": "Rh", "length_Å": [2.668, 2.744], "ICOHP_eV": [-1.27, -0.88], "ICOBI": [0.255, 0.182]}}], "broken_back_bonds_in_the_cell": 0, "the_cell's_net_and_summed_absolute_moments_μB": {"before": [8.81, 10.3], "after": [3.61, 7.2], "note": "5.4 of that last sum lies on the held atoms at the slab's back, and not in the modified layer."}}, "levels_eV": {"work_function_before_and_after": {"r²SCAN+rVV10": [5.24, 6.09], "RPBE": [4.99, 5.77], "rev-vdW-DF2": [5.44, 6.17]}, "its_change": {"r²SCAN+rVV10": 0.85, "RPBE": 0.78, "rev-vdW-DF2": 0.73}}, "other_structures": {"others_that_r²SCAN+rVV10_relaxed_to_within_0.01_to_0.2_eV_a_cell": 6, "some_with_other_sites_or_bonds (which needn't be the next lowest)": [{"r²SCAN+rVV10_energy_above_this_one_eV_a_cell": 0.06, "added_atoms": "4 N bonded to 3 Rh, in an hcp hollow; 2 N bonded to 3 Rh, in an fcc hollow. Broken bonds of the surface's own: 0."}, {"r²SCAN+rVV10_energy_above_this_one_eV_a_cell": 1.01, "added_atoms": "6 N bonded to 3 Rh. Broken bonds of the surface's own: 40. New ones: 40."}]}, "structure": {"about": "Relaxed in r²SCAN+rVV10, in Cartesian Å, and without its 36 deepest atoms.", "cell": [[9.279, 0.0, 0.0], [-4.639, 8.036, 0.0], [0.0, 0.0, 28.0]], "added": ["N 4.57 2.59 12.00", "N 4.55 5.49 11.99", "N -2.32 6.89 11.98", "N 0.89 6.83 11.87", "N 0.87 3.88 11.87", "N 7.79 2.44 11.86"], "others": ["Rh -3.08 5.41 10.99", "Rh 6.16 2.64 10.96", "Rh -0.75 6.75 10.94", "Rh 3.89 4.04 10.89", "Rh -0.78 3.96 10.87", "Rh 1.54 5.34 10.83", "Rh 1.58 0.06 10.78", "Rh 3.86 6.68 10.77", "Rh 3.86 1.40 10.76", "Rh 1.58 2.62 10.72", "Rh 8.57 1.22 10.72", "Rh 6.25 0.02 10.71", "Rh -1.53 5.34 8.61", "Rh 5.43 4.02 8.57", "Rh 3.08 5.35 8.55", "Rh 5.41 1.32 8.53", "Rh 7.73 2.67 8.52", "Rh -1.54 8.02 8.52", "Rh 3.10 2.68 8.52", "Rh -3.86 6.70 8.51", "Rh 0.77 4.02 8.51", "Rh 0.76 6.69 8.51", "Rh 3.09 8.03 8.50", "Rh 0.77 1.35 8.50"]}, "notes_on_the_results": {"doubts": ["It's magnetic in r²SCAN+rVV10 (7.2 μB over all atoms) but hardly or not at all in RPBE, so that may be r²SCAN's known excess of magnetism.", "Of the starting surface: It's magnetic in r²SCAN+rVV10 (10.3 μB over all atoms) but hardly or not at all in RPBE, so that may be r²SCAN's known excess of magnetism."]}, "run_times": ["r²SCAN+rVV10 relaxation of the starting surface in our DFT code, with other functionals' single points (60 atoms): 2,460 s on 16 vCPUs (AMD EPYC).", "r²SCAN+rVV10 relaxations of a gas in our DFT code, with other functionals' single points, 5 runs (1 to 4 atoms): 29 to 394 s each on 8 vCPUs (AMD EPYC, Intel Xeon).", "relaxations with the treatment undone, on the learned potential PET-MAD-S (1.6): 30 s on 32 vCPUs (Intel Xeon).", "r²SCAN+rVV10 relaxations of the surfaces that products leave behind, in our DFT code, with other functionals' single points, 2 runs (59 to 65 atoms): 1,596 to 2,162 s each on 32 vCPUs (AMD EPYC, Intel Xeon).", "basin hopping on the learned potentials PET-MAD-XS and PET-MAD-S (1.6), 2 runs (66 atoms): 742 to 790 s each on 16 vCPUs (AMD EPYC, Intel Xeon).", "r²SCAN+rVV10 relaxations of a coverage's candidates in our DFT code, with other functionals' single points (66 atoms): 23,249 s on 32 vCPUs (Intel Xeon).", "relaxations with a learned potential, and not DFT (66 atoms): 1 s on one shared H100."]}